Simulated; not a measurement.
{"formula": "UAl", "space_group": "Pmma", "property": "electric field gradients and quadrupole couplings", "method": {"name": "r²SCAN", "program": "dft", "known_error": "In our tests on 74 crystals, none a known magnet or with a U, 83 quadrupole couplings lay typically 10% from the measured ones, but small ones can be far off, and in four salts with nearly degenerate d orbitals Fe's Mössbauer splittings were mostly 1.6 to 3 times too large."}, "notes": ["The gradients are for atoms at rest. Vzz is the tensor's principal value of largest size. A coupling is the size of eQVzz/h, for the isotope's tabulated quadrupole moment Q (Stone, IAEA, INDC(NDS)-0833, 2021).", "Spin–orbit coupling is left out, which can move the gradients at and beside U. In our tests it moved some heavy elements' by next to nothing, and Bi's in Bi₂Se₃ by over half.", "The gradients are those of the magnetic state, whose order, uneven filling of the orbitals or slight distortion can give a site a gradient or an asymmetry that the structure's symmetry forbids. Where it makes a site's atoms differ, the largest is given. An NQR line leaves out the hyperfine field of that order, which would split it.", "The remaining notes are on the crystal's structure and ground state.", "A partly filled 5f shell has several states in r²SCAN, and a calculation can end in one that is up to 0.1 eV per atom above the lowest, with another gap and another ranking of the magnetic orders. In our tests, r²SCAN's volumes for metals with moments on uranium ran from 4% too small to 7% too large.", "DFT can miss strong correlation in the 5f bands of uranium, so the real states at the Fermi level may be quite different."], "caution": "Some of these results are doubtful; see the notes after them.", "structure": {"cell": {"a": 4.69, "b": 2.804, "c": 5.604}, "sites": [["U", "2e", 0.25, 0, 0.1077], ["Al", "2f", 0.25, 0.5, 0.6178]], "relaxed_in": "r²SCAN", "starting_structure": "a calculated one from the Alexandria database"}, "values": {"sites": {"U": {"Vzz_1e21_V_per_m2": null}, "Al": {"Vzz_1e21_V_per_m2": 0.94, "asymmetry": 0.85, "Vzz_axis": "along b (towards a neighbouring Al)", "isotope": "27Al", "quadrupole_coupling_size_MHz": 3.32, "highest_NQR_line_MHz": 0.901}}}, "ground_state": {"method": "r²SCAN", "program": "dft", "energy_above_hull_meV_per_atom": 7, "magnetic_order": "antiferromagnetic"}, "notes_on_the_results": {"notes": ["In 10²¹ V/m², Vzz comes out as −52.6 (asymmetry 0.44) at U. That isn't given as a value, since the f shell may be partly filled, and this calculation can't be relied on for which of its orbitals are filled.", "By Löwdin's projections, Al's p orbital along the axis of Vzz holds 0.64 electrons, and the two across it 0.65 each on average. These counts move charge from anions to cations, so they compare only between sites with like neighbours, and to about 0.03 electron. In our tests an imbalance of under 0.2 electron followed the gradient poorly.", "Where the asymmetry is near 1, Vzz's sign and axis say little.", "The remaining notes are on the crystal's structure and ground state.", "The ground state's moments on uranium are the spins alone, without the orbital moments that spin–orbit coupling brings. The real moments on uranium, and their order, may be quite different, and in many such metals they vanish.", "Only some starts reach its moments, and DFT often gives such a metal moments that the real one lacks, so this one's may not be real."]}, "run_times": {"this_property": ["r²SCAN single point with electric field gradients, 2 runs (4 atoms, spin-polarised): 3.5 min (5,324 k-points) and 8.1 min (13,328 k-points) on 16 vCPUs (Intel Xeon).", "r²SCAN single point (4 atoms, 2,720 k-points, spin-polarised): 69 s on 16 vCPUs (Intel Xeon).", "Together these used 3.4 vCPU-hours."]}}